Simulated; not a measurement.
{"formula": "Mg3Pt12Ga", "space_group": "P4/mmm", "property": "plasma frequency and Fermi velocity", "method": {"name": "r²SCAN", "program": "The DFT code and BoltzTraP2 26.3.1", "known_error": "In our tests on 28 metals, its plasma frequencies missed the measured ones by 13% in the median and were mostly too high, most of all in the magnets Fe and FeSn, at 1.7 and 2.6 times the measured."}, "notes": ["BoltzTraP2 interpolated the bands from 1377 irreducible k-points. The sums over the Fermi surface are at 300 K, without spin–orbit coupling. The plasma frequency is Drude's, unscreened. All electrons are taken to have one mean free path λ, which isn't calculated. Correlations that make electrons heavier are left out."], "values": {"plasma_frequency_eV": 4.89, "rms_fermi_velocity_1e5_m_per_s": 4.08, "resistivity_times_mean_free_path_1e-16_ohm_m2": 9.12, "lowest_plasma_frequency_eV": 4.04, "highest_plasma_frequency_eV": 5.27, "resistivity_times_mean_free_path_along_best_axis_1e-16_ohm_m2": 7.95, "resistivity_times_mean_free_path_along_worst_axis_1e-16_ohm_m2": 12.9}, "structure": {"cell": {"a": 3.924, "c": 15.688}, "sites": [["Mg", "1a", 0, 0, 0], ["Mg", "2g", 0, 0, 0.2512], ["Pt", "1c", 0.5, 0.5, 0], ["Pt", "1d", 0.5, 0.5, 0.5], ["Pt", "2h", 0.5, 0.5, 0.251], ["Pt", "4i", 0, 0.5, 0.1254], ["Pt", "4i", 0, 0.5, 0.3767], ["Ga", "1b", 0, 0, 0.5]], "relaxed_in": "r²SCAN", "starting_structure": "a calculated one from the Alexandria database"}, "ground_state": {"method": "r²SCAN", "program": "dft", "energy_above_hull_meV_per_atom": 5, "magnetic_order": "none"}, "notes_on_the_results": {"notes": ["The plasma frequency is 5.27 eV in the ab plane and 4.04 along c, with a root mean square of 4.89. On their own k-mesh, these sums have 0.83 states per eV and atom at the Fermi level.", "The resistivity times λ is 7.95 × 10⁻¹⁶ Ω m² in the ab plane and 12.9 along c, with a harmonic mean of 9.12."]}, "run_times": {"this_property": ["r²SCAN single point with band energies, 10 runs (16 atoms, 196 k-points): from 13 s (bands at 44 k-points) to 1.8 min (bands at 689 k-points) on 16 vCPUs (Intel Xeon), summing to 8.1 min.", "BoltzTraP2, band interpolation and Boltzmann transport, 5 runs (16 atoms, 14 bands): from 4 s (44 irreducible k-points) to 21 s (1,377 irreducible k-points) on 4 vCPUs (AMD EPYC), summing to 42 s.", "Together these used 2.2 vCPU-hours."]}}